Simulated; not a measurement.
{"formula": "SrSi2O5", "space_group": "Cmce", "property": "core-level shift in X-ray photoemission", "of": {"line": "Si 2p", "reference": "silicon, in space group 227"}, "method": {"name": "r²SCAN without spin–orbit coupling, with a core electron taken out of one atom in a supercell of 96 atoms, and the valence electrons relaxed (ΔSCF). Our own script subtracts the reference crystal's result", "program": "VASP 6.6.1, with our DFT code and pydefect 0.10.1 for a charged supercell's images", "known_error": "In our tests on 16 lines of oxides with a gap, 11 shifts were 0.4 to 1.5 eV above the measured ones, by 1.1 on average, and the others, which were Ti's and those of the narrow-gap Bi₂O₂Se, were up to 0.8 below them."}, "notes": ["The hole leaves the supercell charged. The screening part includes a correction of +0.59 eV for its periodic images, with the electrons' permittivity of 3.1 to 3.3 that our DFT code gives in r²SCAN.", "Where Si is bonded to oxygen or fluorine, as here, its line is less sure than usual. In our tests on oxides, a second code's shifts differed from VASP's by 0.3 to 0.5 eV.", "Counted from the valence band's top, as the known error's measurements of such crystals are too, a shift tells as much of that top as of the atom's charge. Counted from the Fermi level, as most spectra are, the line would lie higher by up to that top's real distance from the conduction band. The top is r²SCAN's, whose error differs between kinds of state, so a small shift between two crystals with unlike tops may be the functional's.", "The reference is counted from its valence band's top, so the shift is higher than it would be from its Fermi level, by up to its gap. The reference's hole is corrected for its periodic images, and that is subtracted with it.", "The sites of Si are numbered as the structure lists them, and a value without a site is the mean over its atoms.", "A positive shift is a higher binding energy than the reference's. The initial-state part is from the level's depth in the ground state, and the screening part is positive where the hole is screened less well than in the reference. Satellites, vibrations and surfaces are left out.", "The level's depth is from the crystal's own cell, and the screening part from two runs of the supercell with the same settings, with the hole and without. There the hole's atom is a species of its own, and the others may have softer PAW files.", "The reference was calculated at its measured structure.", "The remaining notes are on the crystal's structure and ground state.", "The gap in r²SCAN is typically 20 to 30% too narrow, by our tests."], "caution": "The crystal's structure or ground state is in some doubt; see the notes after the results.", "values": {"binding_energy_from_the_valence_band_top_eV": 100.64, "binding_energy_shift_eV": 1.85, "initial_state_part_eV": -0.21, "screening_part_eV": 2.06, "binding_energy_from_the_valence_band_top_by_site_eV": {"Si1": 100.38, "Si2": 100.91}, "binding_energy_shift_by_site_eV": {"Si1": 1.58, "Si2": 2.11}, "initial_state_part_by_site_eV": {"Si1": -0.59, "Si2": 0.17}, "screening_part_by_site_eV": {"Si1": 2.17, "Si2": 1.95}, "counted_from": "the valence band's top", "reference_counted_from": "the valence band's top"}, "structure": {"cell": {"a": 5.242, "b": 9.29, "c": 13.467}, "sites": [["Sr", "8f", 0, 0.1591, 0.0836], ["Si", "8f", 0, 0.008, 0.6381], ["Si", "8f", 0, 0.1764, 0.8172], ["O", "8e", 0.25, 0.2515, 0.25], ["O", "8f", 0, 0.0144, 0.7569], ["O", "8f", 0, 0.1626, 0.3977], ["O", "16g", 0.2455, 0.0924, 0.9066]], "relaxed_in": "r²SCAN", "starting_structure": "a measured one from the Crystallography Open Database"}, "ground_state": {"method": "r²SCAN", "program": "our DFT code", "energy_above_hull_meV_per_atom": 117, "magnetic_order": "none"}, "notes_on_the_results": {"notes": ["The remaining notes are on the crystal's structure and ground state.", "Learned potentials relaxed some other structures of this formula and put them higher, and DFT didn't calculate them, so one may still be lower."]}, "run_times": {"this_property": ["Our DFT code, r²SCAN DFPT permittivity and Born charges with their ground state (32 atoms, 30 k-points, further k-points of its own for the field's response): 21 s on 16 vCPUs (AMD EPYC).", "pydefect, image-charge correction, 2 runs: 2 s each on 4 vCPUs (AMD EPYC).", "Our DFT code, r²SCAN DFPT permittivity and Born charges with their ground state (2 atoms, 9×9×9 k-mesh, further k-points of its own for the field's response): 3 s on 4 vCPUs (AMD EPYC).", "Its runs, timed or not, include those on its reference."]}}